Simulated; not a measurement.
{"formula": "LaIrIn4", "space_group": "Cmcm", "property": "surface energy and work function", "of": {"face": "(1 0 0)", "termination": "LaIrIn4, with LaIrIn4 at 2.27 Å beneath it as cut"}, "method": {"name": "r²SCAN on a slab", "program": "dft", "known_error": "In our r²SCAN tests, work functions were 0.2 eV too low on average and up to 0.7 (37 faces of 16 crystals), and five elements' mean surface energies within 21% of measurement; compounds' are untested."}, "notes": ["The surface stress is rough: in our test on one face of a metal, it went from 0.8 to 1.9 N/m with the mesh and the thickness.", "The cut breaks 15.8 In–In (3.16 to 3.35 Å), 12.7 La–In (3.34 to 3.62 Å), 6.3 Ir–In (2.80 Å) and 3.2 La–Ir (3.39 Å) bonds per nm², for the two new faces together.", "The slab is bare and stoichiometric. A learned potential (PET-OMat) chose its cut and starting positions, from which r²SCAN relaxed it. A reconstruction may have been missed, and no other thickness was tried.", "The values leave out spin–orbit coupling."], "values": {"surface_energy_J_per_m2": 1.01, "work_function_eV": 4.03, "tensile_surface_stress_averaged_over_directions_N_per_m": 1.5, "outer_atoms_move_out_from_slab_middle_A": {"In": {"least": -0.1, "greatest": 0.22}, "Ir": -0.21, "La": -0.14}}, "structure": {"cell": {"a": 4.538, "b": 17.007, "c": 7.426}, "sites": [["La", "4c", 0, 0.3747, 0.25], ["Ir", "4c", 0, 0.7264, 0.25], ["In", "4a", 0, 0, 0], ["In", "4c", 0, 0.5701, 0.25], ["In", "8f", 0, 0.1856, 0.0507]], "relaxed_in": "r²SCAN", "starting_structure": "a calculated one from the Alexandria database", "slab": {"atoms": 60, "thickness_A": 11.3, "surface_cell": {"a": 7.43, "b": 17.01, "gamma": 90.0}}}, "ground_state": {"method": "r²SCAN", "program": "dft", "energy_above_hull_meV_per_atom": 0, "magnetic_order": "none"}, "run_times": {"this_property": ["The learned potential PET-OMat, first guess at the structure, which DFT may not use (12 atoms): 9 s on 4 vCPUs (AMD EPYC).", "The learned potential PET-OMat, screening and relaxations of candidate slabs, 3 runs (at most 112 atoms): from 36 s (1 face) to 8.8 min (14 faces) on 16 vCPUs, summing to 10 min.", "r²SCAN relaxation in a fixed cell (48 atoms, 20 k-points, cell with vacuum, 5 steps): 7 s on one H100 GPU.", "r²SCAN relaxation in a fixed cell, 3 runs (cell with vacuum): from 53 s (24 atoms, 40 k-points, 5 steps) to 83 s (60 atoms, 15 k-points, 5 steps) on 16 vCPUs (Intel Xeon), summing to 3.5 min.", "r²SCAN single point, 5 runs: from 76 s (24 atoms, 96 k-points, cell with vacuum) to 1.9 min (60 atoms, 32 k-points, cell with vacuum) on 16 vCPUs, summing to 8.6 min.", "r²SCAN single point, 3 runs: from 2.2 min (12 atoms, 768 k-points) to 6.0 min (12 atoms, 805 k-points) on 4 vCPUs (Intel Xeon), summing to 12 min.", "Together these used 6.8 vCPU-hours and 7 s of an H100.", "These runs were for 4 cuts of its faces together."]}}